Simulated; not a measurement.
{"material": "amorphous Zr₀.₇La₀.₃O₁.₈₅ on monolayer MoS₂", "family": "amorphous insulators on monolayer channels", "design": {"channel": "MoS2", "host": "Zr", "guest": "La", "share": 0.3, "nitrogen": 0}, "what": "one periodic stack of amorphous Zr₀.₇La₀.₃O₁.₈₅ and monolayer MoS₂, with two interfaces", "formula": "La12Mo12Zr28H8O78S24", "method": "A stack is periodic, with one perfect trigonal prismatic sheet of 12 formula units between the two faces of a film of the insulator. The film was melted and quenched alone by the learned potential PET-MAD, with every mass set to 25 u, and four hydrogens on each face, which extra anions balance (two H₂O in an oxide). Restraints kept it within 21 Å, the anions apart, and each hydrogen on an anion near its face. That potential, with D3's dispersion, laid the sheet on the film and set the stack's height. Then r²SCAN+rVV10 relaxed its atoms for up to about eight steps at Γ, and r²SCAN at one other k-point lined up the sheet and the film's middle by the potentials at their atoms. The insulator's edges are medians over 6 cells of the glass alone, which PET-MAD quenched and r²SCAN relaxed. They are from PBE0 with 1/ε∞ of exact exchange, in one snapshot of PET-MAD's zero-point and 300 K vibrations. The sheet is cut from the 2H crystal, as r²SCAN+rVV10 relaxes that. Its edges are the free sheet's in HSE06, each moved as spin–orbit coupling moves r²SCAN's. The code is our DFT code, but for the crystal, the spin–orbit shifts and the glass's ε∞, which are VASP's.", "check_against_measurements": {"summary": "This method failed its check, against 20 barriers for holes by photoemission on MoS₂ and WS₂ of one or more layers. A change of insulator was 1.31 eV off (root mean square), where 0.5 was allowed and predicting no change gives 1.28. The values were 1.0 eV off, and the worst, one each of TiO₂ and ZnO, 2.5 eV. Three changes of channel on silica were 0.95 eV off, against 0.57. Six conduction edges by internal photoemission were from 0.4 eV too low to 1.4 eV too high. These figures are from before hydrogen was tethered to the anions in the melt. The channel's gap, which the barrier for electrons subtracts, is unchecked, as are the density, the permittivity and the bonds.", "properties": {}}, "caveats": ["The barriers rest on the dipoles of the film's faces, which the potential and the assumed amount of hydrogen set, and the standard errors leave that out. The potential feels no long-range field, and nothing keeps a film unpolarised. So a stack's barriers are for the film's middle, between faces whose own can differ by 2 eV. An insulator that is grown on a sheet may meet it quite differently, and its screening of the sheet's gap isn't included.", "A stack has a gap if r²SCAN gives it over 0.3 eV at its one k-point. The others are averaged in, and the mean is unsound if they are the majority.", "By our own rule, a cell is partly crystallised if its cations' strongest Bragg peak is over half a perfect crystal's. Glassy ones have 0.15 to 0.4 of it, and some lie between.", "The hybrid's gaps of these glasses can miss those of real films by about 2 eV either way. Silica's is 9.9 eV against a measured 8.9 (Afanas'ev and Stesmans, 2000).", "The quick quench leaves defects in some films, such as molecules of water, or silicon with under four anions."], "against_photoemission": "This very pair wasn't compared. In the check's ZrO₂ on monolayer MoS₂, the barrier for holes is 1.51 eV below one group's measured value. In the check's ZrO₂ on multilayer MoS₂, the barrier for holes is 0.23 eV above one group's measured value. Those two groups' measurements conflict by about 1.7 eV, once the calculated change with thickness is allowed for. This design may miss by another amount.", "this_stack": {"electron_barrier_ev": 2.252, "hole_barrier_ev": 1.382, "r2scan_gap_at_one_k_point_ev": 2.014}, "mean_of_all_stacks": {"electron_barrier_ev": 2.478, "hole_barrier_ev": 1.16, "percent_with_a_gap": 100.0}, "partly_crystallised": false, "strongest_bragg_peak_of_the_cations": 0.236, "closest_pair_across_without_hydrogen": {"atoms": "S–O", "angstrom": 2.98}, "hydrogens_on_no_anion": 0, "oxygens_with_two_or_more_hydrogens": 0, "quench_ps": 14.7, "structure_from_learned_potential": {"lattice_angstrom": [[11.0, 0.0, 0.0], [-5.5, 9.526, 0.0], [0.0, 0.0, 25.453]], "sites_fractional": [["Mo", 0.1849, 0.6903, 0.0522], ["S", 0.8488, 0.3558, 0.9915], ["S", 0.8507, 0.3554, 0.113], ["Mo", 0.3508, 0.0218, 0.0517], ["S", 0.0173, 0.6881, 0.9909], ["S", 0.0178, 0.6898, 0.1131], ["Mo", 0.1841, 0.1881, 0.0514], ["S", 0.8491, 0.854, 0.9916], ["S", 0.8518, 0.856, 0.1137], ["Mo", 0.3527, 0.5254, 0.0517], ["S", 0.0162, 0.1866, 0.9916], ["S", 0.0183, 0.1896, 0.1129], ["Mo", 0.5173, 0.8554, 0.0521], ["S", 0.1873, 0.5263, 0.9915], ["S", 0.1847, 0.5235, 0.1128], ["Mo", 0.5186, 0.3561, 0.0521], ["S", 0.1838, 0.0212, 0.99], ["S", 0.1833, 0.0213, 0.1123], ["Mo", 0.6835, 0.6893, 0.053], ["S", 0.3519, 0.3563, 0.9905], ["S", 0.3511, 0.3581, 0.1111], ["Mo", 0.8494, 0.0209, 0.0524], ["S", 0.5194, 0.6907, 0.991], ["S", 0.5167, 0.69, 0.1135], ["Mo", 0.6827, 0.1881, 0.0522], ["S", 0.3514, 0.8557, 0.9907], ["S", 0.3508, 0.8561, 0.1132], ["Mo", 0.8503, 0.5231, 0.0525], ["S", 0.518, 0.1896, 0.9913], ["S", 0.5168, 0.1885, 0.1134], ["Mo", 0.0165, 0.8546, 0.0518], ["S", 0.6843, 0.5245, 0.9919], ["S", 0.6838, 0.5223, 0.114], ["Mo", 0.0183, 0.3564, 0.0519], ["S", 0.6838, 0.0225, 0.991], ["S", 0.6832, 0.0223, 0.1133], ["O", 0.4937, 0.6704, 0.4452], ["O", 0.7672, 0.4425, 0.3973], ["Zr", 0.9293, 0.8596, 0.837], ["O", 0.093, 0.5489, 0.3176], ["O", 0.4607, 0.3756, 0.4531], ["La", 0.3219, 0.163, 0.8362], ["La", 0.82, 0.2648, 0.7403], ["O", 0.5256, 0.6219, 0.8469], ["Zr", 0.0598, 0.9027, 0.6136], ["Zr", 0.3866, 0.0959, 0.7015], ["Zr", 0.1772, 0.7516, 0.3119], ["O", 0.8929, 0.8275, 0.5616], ["Zr", 0.6813, 0.8254, 0.4174], ["O", 0.0411, 0.0988, 0.6165], ["Zr", 0.6478, 0.3196, 0.3277], ["O", 0.7714, 0.9549, 0.4798], ["O", 1.0, 0.5457, 0.5464], ["Zr", 0.0607, 0.0773, 0.7129], ["O", 0.1312, 0.6396, 0.8332], ["O", 0.4635, 0.1103, 0.6179], ["O", 0.9747, 0.6937, 0.6248], ["O", 0.5165, 0.2115, 0.3937], ["O", 0.6587, 0.3953, 0.8838], ["O", 0.669, 0.882, 0.643], ["Zr", 0.2137, 0.2852, 0.5848], ["O", 0.3102, 0.8742, 0.4844], ["Zr", 0.421, 0.4137, 0.7236], ["O", 0.7425, 0.571, 0.4824], ["O", 0.8348, 0.2733, 0.468], ["Zr", 0.6197, 0.5831, 0.3031], ["O", 0.2692, 0.1987, 0.74], ["Zr", 0.3051, 0.0989, 0.2693], ["O", 0.2005, 0.1229, 0.3282], ["Zr", 0.6654, 0.54, 0.8304], ["O", 0.6305, 0.8924, 0.8588], ["O", 0.9327, 0.8832, 0.6824], ["O", 0.2186, 0.0834, 0.5559], ["O", 0.4581, 0.5957, 0.2698], ["O", 0.5201, 0.1435, 0.4906], ["La", 0.9078, 0.4739, 0.8619], ["O", 0.0025, 0.7519, 0.348], ["O", 0.235, 0.3637, 0.4048], ["O", 0.7703, 0.7391, 0.7854], ["Zr", 0.1391, 0.6831, 0.4905], ["O", 0.0416, 0.6055, 0.4225], ["O", 0.5935, 0.6, 0.7003], ["Zr", 0.9792, 0.1859, 0.843], ["O", 0.2874, 0.2116, 0.2161], ["O", 0.8403, 0.1539, 0.5569], ["O", 0.1087, 0.2508, 0.5104], ["O", 0.0967, 0.6913, 0.7231], ["O", 0.7881, 0.4852, 0.7835], ["La", 0.9545, 0.9179, 0.3232], ["O", 0.3873, 0.7125, 0.6236], ["O", 0.7001, 0.6601, 0.3739], ["O", 0.0054, 0.7599, 0.4869], ["O", 0.3458, 0.38, 0.6459], ["O", 0.3697, 0.7921, 0.2744], ["O", 0.4032, 0.8051, 0.8033], ["O", 0.3778, 0.4566, 0.5448], ["O", 0.1757, 0.5147, 0.4847], ["Zr", 0.3942, 0.013, 0.4244], ["Zr", 0.3464, 0.4846, 0.4686], ["Zr", 0.3338, 0.2597, 0.3872], ["O", 0.7015, 0.1433, 0.6476], ["O", 0.8432, 0.4226, 0.6663], ["O", 0.1884, 0.2726, 0.8515], ["O", 0.502, 0.1418, 0.2849], ["La", 0.147, 0.6251, 0.6428], ["Zr", 0.8857, 0.6653, 0.4162], ["O", 0.7783, 0.1899, 0.8363], ["La", 0.016, 0.9981, 0.4901], ["O", 0.1003, 0.3837, 0.5979], ["O", 0.0249, 0.3497, 0.7906], ["O", 0.5455, 0.3027, 0.692], ["Zr", 0.5661, 0.0262, 0.8268], ["O", 0.3521, 0.5406, 0.748], ["O", 0.5797, 0.9778, 0.422], ["Zr", 0.8462, 0.6096, 0.5552], ["O", 0.8996, 0.8692, 0.4156], ["La", 0.9789, 0.3935, 0.3804], ["O", 0.6434, 0.0249, 0.7534], ["La", 0.2566, 0.5126, 0.8306], ["La", 0.5815, 0.7812, 0.7571], ["La", 0.5317, 0.6164, 0.6112], ["O", 0.5367, 0.9657, 0.5539], ["Zr", 0.9956, 0.3483, 0.5279], ["Zr", 0.8393, 0.0722, 0.6293], ["La", 0.574, 0.9821, 0.3207], ["O", 0.8509, 0.6704, 0.8728], ["O", 0.4837, 0.388, 0.7969], ["O", 0.978, 0.0416, 0.7844], ["Zr", 0.2212, 0.8013, 0.7826], ["O", 0.3761, 0.9033, 0.6912], ["O", 0.0325, 0.3651, 0.8949], ["O", 0.7285, 0.914, 0.3464], ["O", 0.3879, 0.0372, 0.7768], ["O", 0.7078, 0.3662, 0.5459], ["O", 0.4937, 0.124, 0.8713], ["O", 0.4777, 0.3773, 0.3301], ["O", 0.9122, 0.996, 0.8826], ["O", 0.697, 0.5333, 0.6126], ["O", 0.7745, 0.7683, 0.2614], ["O", 0.2184, 0.8409, 0.5836], ["O", 0.2476, 0.075, 0.4328], ["O", 0.9432, 0.1687, 0.6952], ["La", 0.8341, 0.63, 0.7048], ["Zr", 0.6826, 0.0737, 0.4952], ["Zr", 0.6669, 0.3175, 0.6259], ["O", 0.7679, 0.2309, 0.3321], ["O", 0.1259, 0.904, 0.8188], ["Zr", 0.5083, 0.9263, 0.6334], ["O", 0.1632, 0.8971, 0.2635], ["O", 0.7213, 0.4864, 0.2816], ["O", 0.3302, 0.8961, 0.3597], ["O", 0.1971, 0.0162, 0.6717], ["Zr", 0.6349, 0.3585, 0.4647], ["Zr", 0.3633, 0.0201, 0.5493], ["H", 0.3673, 0.5129, 0.2668], ["H", 0.3883, 0.7173, 0.2638], ["H", 0.3021, 0.2702, 0.1859], ["H", 0.7962, 0.7532, 0.2261], ["H", 0.0555, 0.3574, 0.9307], ["H", 0.6004, 0.29, 0.8815], ["H", 0.5632, 0.7152, 0.8634], ["H", 0.7231, 0.9351, 0.8751]]}, "structure_after_r2scan": {"lattice_angstrom": [[11.0, 0.0, 0.0], [-5.5, 9.526, 0.0], [0.0, 0.0, 25.453]], "sites_fractional": [["Mo", 0.2314, 0.7211, 0.0541], ["S", 0.8953, 0.3886, 0.9944], ["S", 0.8982, 0.3876, 0.1163], ["Mo", 0.3982, 0.054, 0.054], ["S", 0.0635, 0.7202, 0.993], ["S", 0.0659, 0.722, 0.1161], ["Mo", 0.2319, 0.2205, 0.0545], ["S", 0.8966, 0.8863, 0.9937], ["S", 0.8987, 0.8874, 0.1165], ["Mo", 0.3983, 0.5551, 0.0538], ["S", 0.0643, 0.2181, 0.9941], ["S", 0.0653, 0.2211, 0.116], ["Mo", 0.5645, 0.8876, 0.0542], ["S", 0.2315, 0.5546, 0.9926], ["S", 0.2316, 0.5546, 0.1155], ["Mo", 0.5656, 0.3879, 0.0548], ["S", 0.2314, 0.0541, 0.9924], ["S", 0.2312, 0.0529, 0.1151], ["Mo", 0.731, 0.7208, 0.0553], ["S", 0.3992, 0.3874, 0.9927], ["S", 0.3986, 0.3895, 0.1149], ["Mo", 0.8974, 0.0534, 0.055], ["S", 0.566, 0.7217, 0.9928], ["S", 0.5633, 0.7209, 0.1159], ["Mo", 0.7303, 0.2205, 0.0552], ["S", 0.3983, 0.8876, 0.9924], ["S", 0.3977, 0.8875, 0.1155], ["Mo", 0.8974, 0.5553, 0.0555], ["S", 0.5653, 0.2213, 0.9934], ["S", 0.5633, 0.2199, 0.1163], ["Mo", 0.0644, 0.8872, 0.0543], ["S", 0.7313, 0.5553, 0.9938], ["S", 0.7309, 0.5544, 0.117], ["Mo", 0.0645, 0.3875, 0.0545], ["S", 0.7319, 0.055, 0.9932], ["S", 0.7303, 0.0533, 0.1162], ["O", 0.479, 0.6589, 0.4439], ["O", 0.7506, 0.432, 0.3953], ["Zr", 0.9187, 0.8545, 0.8364], ["O", 0.087, 0.5442, 0.3169], ["O", 0.4455, 0.3647, 0.4527], ["La", 0.3098, 0.1546, 0.8346], ["La", 0.8053, 0.2557, 0.7389], ["O", 0.5144, 0.6143, 0.848], ["Zr", 0.0467, 0.895, 0.6126], ["Zr", 0.3739, 0.0858, 0.7006], ["Zr", 0.1626, 0.7444, 0.3089], ["O", 0.8786, 0.8182, 0.5607], ["Zr", 0.6638, 0.8152, 0.4154], ["O", 0.029, 0.09, 0.6172], ["Zr", 0.63, 0.3087, 0.3262], ["O", 0.7555, 0.9424, 0.4781], ["O", 0.9836, 0.5341, 0.5455], ["Zr", 0.0477, 0.0676, 0.7117], ["O", 0.1223, 0.6343, 0.8329], ["O", 0.4478, 0.0993, 0.6163], ["O", 0.9617, 0.6853, 0.6233], ["O", 0.5001, 0.2007, 0.3922], ["O", 0.6502, 0.3932, 0.8854], ["O", 0.6524, 0.8701, 0.6433], ["Zr", 0.2003, 0.2755, 0.5841], ["O", 0.2979, 0.8638, 0.4822], ["Zr", 0.4103, 0.4046, 0.7223], ["O", 0.7295, 0.5595, 0.4813], ["O", 0.8216, 0.2625, 0.4661], ["Zr", 0.6009, 0.5735, 0.3047], ["O", 0.2583, 0.1897, 0.738], ["Zr", 0.2874, 0.0969, 0.2686], ["O", 0.1812, 0.1152, 0.3281], ["Zr", 0.6544, 0.5349, 0.8302], ["O", 0.6189, 0.8857, 0.8594], ["O", 0.9178, 0.8744, 0.6814], ["O", 0.2031, 0.073, 0.5554], ["O", 0.4378, 0.5967, 0.278], ["O", 0.5064, 0.1315, 0.4885], ["La", 0.8977, 0.4644, 0.8592], ["O", 0.9851, 0.7366, 0.3458], ["O", 0.2166, 0.3507, 0.4048], ["O", 0.7584, 0.7312, 0.7853], ["Zr", 0.1252, 0.6748, 0.4908], ["O", 0.0243, 0.5934, 0.4228], ["O", 0.5822, 0.5907, 0.6991], ["Zr", 0.9675, 0.1798, 0.842], ["O", 0.2677, 0.2144, 0.2154], ["O", 0.8264, 0.1412, 0.5552], ["O", 0.0961, 0.2422, 0.5097], ["O", 0.0837, 0.6815, 0.7227], ["O", 0.776, 0.4762, 0.783], ["La", 0.939, 0.9051, 0.3209], ["O", 0.3717, 0.7016, 0.6222], ["O", 0.6831, 0.6461, 0.3747], ["O", 0.992, 0.752, 0.4856], ["O", 0.3334, 0.3704, 0.645], ["O", 0.3502, 0.7922, 0.2662], ["O", 0.3926, 0.7969, 0.8024], ["O", 0.364, 0.4478, 0.5442], ["O", 0.1619, 0.5068, 0.4849], ["Zr", 0.3811, 0.0005, 0.4224], ["Zr", 0.3304, 0.474, 0.4682], ["Zr", 0.3174, 0.2479, 0.3878], ["O", 0.6871, 0.1322, 0.6459], ["O", 0.832, 0.4126, 0.6642], ["O", 0.1774, 0.2662, 0.8508], ["O", 0.4811, 0.1316, 0.2834], ["La", 0.1295, 0.612, 0.6414], ["Zr", 0.8719, 0.6558, 0.4156], ["O", 0.766, 0.1824, 0.8364], ["La", 0.0005, 0.988, 0.4887], ["O", 0.084, 0.3716, 0.5973], ["O", 0.0111, 0.3445, 0.7904], ["O", 0.534, 0.2921, 0.6909], ["Zr", 0.5537, 0.0187, 0.827], ["O", 0.3405, 0.5304, 0.7467], ["O", 0.5664, 0.9658, 0.4192], ["Zr", 0.8324, 0.6001, 0.5545], ["O", 0.8846, 0.8596, 0.413], ["La", 0.9615, 0.3834, 0.3789], ["O", 0.6314, 0.0174, 0.753], ["La", 0.248, 0.5073, 0.8294], ["La", 0.5693, 0.7745, 0.7548], ["La", 0.5187, 0.6078, 0.6104], ["O", 0.5224, 0.9552, 0.5521], ["Zr", 0.9817, 0.3386, 0.527], ["Zr", 0.8243, 0.0604, 0.6286], ["La", 0.5576, 0.9705, 0.3173], ["O", 0.8424, 0.6657, 0.8722], ["O", 0.4753, 0.3815, 0.796], ["O", 0.9672, 0.0363, 0.7839], ["Zr", 0.21, 0.7938, 0.7816], ["O", 0.364, 0.8933, 0.6903], ["O", 0.0235, 0.3577, 0.896], ["O", 0.7078, 0.8943, 0.3417], ["O", 0.3794, 0.0295, 0.7758], ["O", 0.6927, 0.3528, 0.5442], ["O", 0.4782, 0.1134, 0.8722], ["O", 0.4575, 0.3646, 0.3285], ["O", 0.9029, 0.9916, 0.8826], ["O", 0.6829, 0.5218, 0.6109], ["O", 0.7606, 0.7459, 0.2595], ["O", 0.2039, 0.8293, 0.5802], ["O", 0.2337, 0.0626, 0.4317], ["O", 0.9267, 0.1564, 0.6946], ["La", 0.8216, 0.6201, 0.7039], ["Zr", 0.6696, 0.0634, 0.4942], ["Zr", 0.6537, 0.3061, 0.6245], ["O", 0.7508, 0.2199, 0.3294], ["O", 0.1146, 0.8974, 0.8172], ["Zr", 0.4925, 0.9148, 0.6318], ["O", 0.1444, 0.896, 0.2627], ["O", 0.6986, 0.4732, 0.28], ["O", 0.3142, 0.8809, 0.358], ["O", 0.1814, 0.9989, 0.6723], ["Zr", 0.6207, 0.3475, 0.4633], ["Zr", 0.3488, 0.0099, 0.5473], ["H", 0.343, 0.5199, 0.2822], ["H", 0.3706, 0.7165, 0.2598], ["H", 0.3313, 0.3033, 0.1997], ["H", 0.7934, 0.7098, 0.2316], ["H", 0.066, 0.3507, 0.9281], ["H", 0.5909, 0.2891, 0.8827], ["H", 0.5524, 0.7104, 0.8625], ["H", 0.7112, 0.929, 0.8761]]}, "definitions": "The barrier for holes is the channel's valence edge less the insulator's, and that for electrons is the insulator's conduction edge less the channel's. By our own rule, the glass's valence edge passes over one filled level for every 20 anions, which in oxides usually puts it 0.2 to 0.7 eV under the highest, and with nitrogen can put it further. Its conduction edge passes over up to as many empty levels that are spread over fewer than ten atoms.", "run_times": ["r²SCAN and HSE06 on the channel in our DFT code, 2 runs (3 to 12 atoms): 8 to 30 s each on 16 vCPUs (AMD EPYC, Intel Xeon).", "melt, quench and vibrations of the glass with PET-MAD, 6 runs (97 atoms): 1,274 to 2,112 s each on 4 vCPUs (AMD EPYC, Intel Xeon).", "r²SCAN relaxation of the glass in our DFT code, 6 runs (97 atoms): 145 to 419 s each on 16 vCPUs (AMD EPYC).", "levels of the glass in our DFT code, once with HSE06 and twice with dielectric-dependent PBE0, 6 runs (97 atoms): 240 to 477 s each on 16 vCPUs (AMD EPYC, Intel Xeon).", "melt and quench of the film with PET-MAD, 16 runs (126 atoms): 1,556 to 3,026 s each on 4 vCPUs (AMD EPYC).", "relaxation of the sheet on the film with PET-MAD and D3, 16 runs (162 atoms): 496 to 998 s each on 4 vCPUs (AMD EPYC).", "r²SCAN+rVV10 relaxation of the stack in our DFT code, 16 runs (162 atoms): 68 to 155 s each on 16 vCPUs (AMD EPYC, Intel Xeon)."]}